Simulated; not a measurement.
{"formula": "Rb3BrCl2", "space_group": "Immm", "property": "orbital make-up of the electronic states", "method": {"name": "r²SCAN+rVV10, with Löwdin's projections of the states", "program": "our DFT code", "known_error": "In our tests on 61 crystals, our DFT code and VASP agreed within 0.05 eV on a centre and 1 point on a share nine times in ten, but another choice of orbitals often changes a share by 10 to 60% of itself, and typically moves a centre by 0.1 eV, or by 0.3 for an early metal's d and 0.7 for a metal's p."}, "notes": ["Our DFT code projects the states on free atoms' orbitals, made orthogonal by Löwdin's method, and our own script averages over energy, so counts and shares are approximate.", "A shell's centre is the mean energy of the middle 80% of its filled states, over all its element's atoms, and its marks are the means around their 10% and 90% points. Its count includes its share of the bonds, so a formally empty shell has one too.", "Energies are from the valence-band top, and states are counted down to −17 eV. A shell may have gaps between its marks, so its centre is a mean and needn't be a level. Weight in a distant band can pull a mark far out, and the centre too.", "The shares of the highest filled and the lowest empty state are means over any states that are degenerate with them. Those within 0.3 eV can differ, since a flatter band nearby can outweigh that state.", "These states are calculated without spin–orbit coupling, which would split Br 4p and Rb 4p.", "The remaining notes are on the crystal's structure and ground state.", "The gap of a halide in r²SCAN+rVV10 is typically 25 to 35% too narrow, by our tests."], "caution": "Some of these results are doubtful; see the notes after them.", "values": {"filled_shells": {"Rb 4p": {"electrons_per_atom": 6.0, "centre_eV": -8.51, "lower_mark_eV": -8.6, "upper_mark_eV": -8.4}, "Br 4p": {"electrons_per_atom": 5.8, "centre_eV": -0.27, "lower_mark_eV": -0.7, "upper_mark_eV": -0.1}, "Cl 3p": {"electrons_per_atom": 5.8, "centre_eV": -0.62, "lower_mark_eV": -0.9, "upper_mark_eV": -0.4}}, "shares_within_0.3_eV_of_the_valence_band_top_percent": {"Br 4p": 84, "Cl 3p": 14, "the rest": 3}, "shares_within_0.3_eV_of_the_conduction_band_bottom_percent": {"Cl 3p": 1, "Br 4p": 1, "the rest": 98}, "shares_of_the_highest_filled_state_percent": {"Br 4p": 88, "Cl 3p": 11, "the rest": 1}, "shares_of_the_lowest_empty_state_percent": {"the rest": 100}}, "structure": {"cell": {"a": 4.695, "b": 6.66, "c": 14.104}, "sites": [["Rb", "2a", 0, 0, 0], ["Rb", "4i", 0, 0, 0.3257], ["Br", "2d", 0.5, 0, 0.5], ["Cl", "4j", 0.5, 0, 0.165]], "relaxed_in": "r²SCAN+rVV10", "starting_structure": "a calculated one from the Alexandria database"}, "ground_state": {"method": "r²SCAN+rVV10", "program": "our DFT code", "energy_above_hull_meV_per_atom": 9, "magnetic_order": "none"}, "notes_on_the_results": {"notes": ["The highest energy at which Rb 4p holds most of the states is −8.36 eV, and the next band begins 7.25 eV above that.", "The rest of the states lies in shells that aren't named, such as most elements' outer s, or in no orbital, as between the atoms. At the conduction-band bottom it is so large that the named shells are a poor description. Most metals' empty p shells aren't projected on, so their neighbours' counts and shares take in part of that weight."]}, "run_times": {"this_property": ["Our DFT code, r²SCAN+rVV10 single point with density of states (6 atoms, 6×6×6 k-mesh, 13×13×13 k-mesh for the density of states): 35 s on 16 vCPUs (Intel Xeon)."]}}